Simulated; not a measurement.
{"material": "amorphous Si₆₃B₂₅Zn₁₂ oxide", "nominal_atomic_percent": {"B": 9.07, "O": 63.7, "Si": 22.87, "Zn": 4.36}, "how_its_cells_were_made": "The learned potential PET-MAD-S 1.6 cooled 6 melts of about 100 atoms (starting temperature 4300 to 4500 K) at 120 K/ps, with its pressure corrected to DFT's, to 45% of their starting temperature, and then to 300 K in a few ps. VASP, in r²SCAN+rVV10 without spin, then relaxed each glass's atoms and volume at 0 K. Springs kept the hot anions from pairing. So fast a quench leaves more disorder than a real glass has, and the composition may really crystallise or unmix.", "cell": "Number 2 of 6. One cell's values scatter about the glass's.", "atoms_in_the_cell": {"B": 8, "O": 63, "Si": 23, "Zn": 5}, "structure": {"method": "A learned potential's quench, last relaxed in r²SCAN+rVV10 by our DFT code.", "cubic_cell_side_angstrom": 11.144, "positions_angstrom": {"B": [[6.72, 10.23, 3.97], [7.77, 6.15, 10.14], [10.72, 3.33, 0.85], [8.17, 2.86, 0.59], [2.08, 9.37, 10.43], [5.32, 6.33, 10.51], [10.76, 8.5, 6.38], [1.68, 3.6, 2.0]], "O": [[7.64, 2.76, 10.52], [3.15, 9.62, 2.56], [7.84, 9.48, 4.1], [0.36, 7.76, 5.5], [6.81, 0.45, 4.2], [4.19, 5.72, 10.95], [10.51, 9.6, 1.58], [6.51, 5.67, 10.48], [4.06, 5.16, 7.21], [9.23, 2.53, 3.65], [11.0, 6.54, 9.69], [2.5, 4.2, 1.1], [4.61, 7.35, 2.7], [7.58, 9.38, 7.96], [8.82, 3.53, 6.09], [9.52, 2.68, 0.86], [7.37, 2.95, 1.71], [6.64, 5.05, 6.59], [9.54, 7.53, 3.84], [8.29, 11.04, 1.44], [8.17, 8.4, 1.73], [5.77, 0.09, 7.43], [5.82, 4.95, 2.51], [8.02, 6.9, 9.06], [2.03, 5.07, 5.58], [6.4, 2.65, 5.55], [7.83, 0.62, 9.01], [10.96, 4.46, 0.13], [0.77, 11.06, 4.66], [8.76, 5.74, 10.99], [4.89, 5.75, 4.77], [5.28, 9.25, 1.06], [7.02, 6.96, 3.67], [3.13, 10.83, 7.45], [0.88, 8.08, 2.96], [0.58, 2.85, 1.63], [9.74, 2.45, 8.86], [3.44, 3.46, 9.88], [7.22, 2.99, 8.05], [5.53, 9.68, 3.62], [0.17, 5.64, 3.87], [9.05, 9.37, 10.58], [5.3, 2.38, 3.23], [1.92, 3.77, 3.33], [4.04, 2.12, 7.68], [1.36, 9.98, 9.44], [10.78, 6.94, 1.07], [5.3, 7.65, 10.06], [10.57, 5.45, 7.25], [1.97, 1.4, 9.11], [4.44, 0.92, 5.37], [1.5, 8.66, 0.3], [0.08, 3.33, 5.25], [5.39, 7.39, 6.77], [9.86, 1.14, 5.82], [0.55, 0.1, 7.33], [1.78, 6.41, 7.88], [1.91, 3.74, 7.83], [5.87, 10.18, 9.82], [4.91, 3.26, 0.79], [10.14, 9.65, 6.07], [3.43, 9.49, 10.34], [10.69, 8.04, 7.69]], "Si": [[5.85, 3.4, 2.08], [8.95, 9.66, 0.97], [8.12, 8.08, 3.31], [1.77, 11.12, 8.34], [2.85, 2.67, 8.63], [10.36, 5.93, 11.03], [4.34, 0.68, 6.99], [0.37, 8.35, 1.39], [5.25, 5.88, 6.34], [5.7, 1.59, 4.58], [3.77, 4.17, 0.12], [0.18, 6.54, 8.11], [2.46, 5.12, 7.13], [1.03, 4.42, 4.52], [4.59, 8.98, 2.5], [4.97, 9.15, 10.64], [7.24, 3.56, 6.56], [6.78, 10.64, 8.55], [8.18, 2.19, 9.09], [10.94, 11.08, 5.91], [11.09, 7.23, 4.02], [9.77, 2.59, 5.11], [5.58, 6.27, 3.41]], "Zn": [[1.86, 10.06, 3.68], [10.29, 3.76, 7.78], [8.7, 1.17, 2.62], [9.14, 8.64, 8.92], [6.59, 7.71, 8.08]]}}, "density": {"method": "The volume that VASP's r²SCAN+rVV10 gave after the learned potential's quench.", "known_error": "It was 4% from the measured density (root mean square) in 45 oxide glasses and dense films.", "g_per_cm3": 2.48}, "thermal_conductivity": {"method": "Calculated by the harmonic theory of Allen and Feldman, in r²SCAN+rVV10 without spin, by our plane-wave PAW DFT code. That relaxed the cell's atoms again at its volume, to 0.003 eV/Å, and found its force constants by perturbation theory, at 500 eV and Γ. They were interpolated to 4×4×4 wavevectors, with the long-ranged forces of the Born charges. A mode's diffusivity sums its couplings to the others by the heat flux, and we gave that sum's delta function a Gaussian's standard deviation of 1.5 meV, which is four spacings of the lower half of the modes. The modes have Bose–Einstein statistics, and the structure is frozen at every temperature. Anharmonicity, the long free paths of sound waves, any electrons' heat and a film's interfaces are left out.", "known_error": "It usually reads low, and it failed its check on films. For about 55 bulk oxide glasses at room temperature, it gave a median 0.8 of the measured value, and 0.65 to 1.1 for eight in ten. About a quarter of those were measured as diffusivities, which we multiplied by our own heat capacities. For 19 oxide and nitride films the median was 0.8 too, but that range was 0.5 to 1.6, and it predicted the changes between one laboratory's films no better than assuming none. In–Zn and In–Ga–Zn oxides read 0.45 to 0.75, and no oxide of Hf or Zr could be checked. Other temperatures are nearly unchecked, and the cold values can be much lower still, as Si₃N₄'s was at 100 K.", "at_300_k_w_per_m_k": 0.808, "along_x_y_and_z_at_300_k_w_per_m_k": [0.764, 0.779, 0.883], "by_temperature_w_per_m_k": {"100 K": 0.423, "150 K": 0.571, "200 K": 0.675, "250 K": 0.751, "300 K": 0.808, "400 K": 0.889, "500 K": 0.942, "600 K": 0.977}}, "dielectric_response": {"method": "Perturbation theory in r²SCAN+rVV10 by our DFT code, on a shifted 2×2×2 mesh, with the ions' part from the harmonic modes at Γ. One soft mode can dominate that part in a cell.", "known_error": "These weren't themselves checked against measurements. In 356 oxide cells both constants were a median 2% above those of a method in VASP, whose static constant erred by about 25% against measured oxides. That one was 1.6 to 1.8 times too high for five of nine films with much La or Zr, and only 0.4 to 0.6 of the four highest measured constants, those of Nb₂O₅, SrTa₂O₆, LaLuO₃ and a bismuth borate.", "electronic_dielectric_constant": 2.29, "static_dielectric_constant": 5.03, "mean_born_charges_e": {"B": 2.25, "O": -1.63, "Si": 3.27, "Zn": 1.86}}, "run_times": ["r²SCAN+rVV10 relaxation, perturbation theory with a field and Allen–Feldman sums in our DFT code (99 atoms): 440 s on 16 vCPUs (AMD EPYC)."]}